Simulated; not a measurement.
{"series": "A free film of a compound in the phase antipolar orthorhombic (Pbca) with (001) faces, 6 layers of cations thick, at its crystal's own lattice, bare, doped with 1 × (2 Y for the host's cation and 1 O vacancy) in the cell", "what_changes": "the compound", "about": "These values are gathered from the members' own records, and the series may have further members that aren't given here. A pair of members is compared in the methods that have both. The methods disagree on it if two put it in opposite orders, each by more than any stated margin, and it's otherwise too close to tell if one is within that margin. Signs are counted likewise. A percentage is null where the mean size is within the margin. Agreement between methods doesn't show that they're right.", "quantities": [{"quantity": "the segregation energy from the middle to the top layer, in eV for each atom of the first-named dopant", "methods_and_checks": ["Single points, in VASP unless another code is named, on r²SCAN+rVV10 structures that the learned potential PET-MAD searched, at 0 K with static nuclei. One-shot HSE06 is HSE06's energy and levels on r²SCAN+rVV10's orbitals, without self-consistency. Each member is in the lowest form that was found to keep its phase and its dopants' depth, and their sites in those needn't be alike. r²SCAN+rVV10's segregation energies, against 4 estimated from annealed surfaces (Y in ZrO2 and Al2O3, Ca in MgO and Mg in Al2O3): 143% off on average (our mark is 50%), and 3 are too large in size; 4 of 4 have the right sign. This missed our marks. Their trends across dopants, and the solution energies, are unchecked. A search with twice the effort, from another seed, found a lower form, by over 0.05 eV a cell, in 3 of 35 of the dopants' depths that keep their phase. The largest gain was 1.05 eV a cell, or 70% of their mean solution energy."], "members": [{"member": "HfO2", "note": "Its record lists doubts. With the dopants in the second layer, the O vacancy has ended at or partly at the top face, so the values there include its own segregation. With the dopants in the middle, the bonds of a face's layer change by 0.34 Å, though the film passes our mark, so the values that count from it include that rearrangement. Both faces are grooved, as each outer plane has only half of its cations, in ridges. The layers here are equal groups of cations in order of height, so the top one is the ridge and half of the plane under it, and the second has the rest of that plane and half of the next. The middle has that one's other half, so a dopant there can lie as near a face as one in the second layer. Depths count from halfway up the ridge.", "r²SCAN+rVV10": -0.706, "r²SCAN": -0.641, "PBEsol": -0.571, "LDA": -0.571, "one-shot HSE06": -0.557}, {"member": "ZrO2", "note": "Its record lists doubts. With the dopants in the second layer, the O vacancy has ended at or partly at the top face, so the values there include its own segregation. With the dopants in the middle, the bonds of a face's layer change by 0.35 Å, though the film passes our mark, so the values that count from it include that rearrangement. Both faces are grooved, as each outer plane has only half of its cations, in ridges. The layers here are equal groups of cations in order of height, so the top one is the ridge and half of the plane under it, and the second has the rest of that plane and half of the next. The middle has that one's other half, so a dopant there can lie as near a face as one in the second layer. Depths count from halfway up the ridge.", "r²SCAN+rVV10": -0.485, "r²SCAN": -0.43, "PBEsol": -0.399, "LDA": -0.447, "one-shot HSE06": -0.399}, {"member": "Hf0.5Zr0.5O2", "note": "Its record lists doubts. With the dopants in the second layer, the O vacancy has ended at or partly at the top face, so the values there include its own segregation. With the dopants in the middle, the bonds of a face's layer change by 0.35 Å, though the film passes our mark, so the values that count from it include that rearrangement. Both faces are grooved, as each outer plane has only half of its cations, in ridges. The layers here are equal groups of cations in order of height, so the top one is the ridge and half of the plane under it, and the second has the rest of that plane and half of the next. The middle has that one's other half, so a dopant there can lie as near a face as one in the second layer. Depths count from halfway up the ridge.", "r²SCAN+rVV10": -0.58, "r²SCAN": -0.515, "PBEsol": -0.488, "LDA": -0.521, "one-shot HSE06": -0.469}], "agreement": {"margin": 0.03, "all methods": {"on_each_member's_sign": {"agree": 3, "disagree": 0}, "on_each_pair's_order": {"agree": 3, "disagree": 0}}, "r²SCAN against r²SCAN+rVV10": {"on_each_member's_sign": {"agree": 3, "disagree": 0}, "on_each_pair's_order": {"agree": 3, "disagree": 0}, "mean_difference": 0.0617, "mean_absolute_difference_as_percent_of_the_mean_size": 10.4, "mean_absolute_difference_in_changes_between_members_as_percent_of_their_mean_size": 4.5}, "PBEsol against r²SCAN+rVV10": {"on_each_member's_sign": {"agree": 3, "disagree": 0}, "on_each_pair's_order": {"agree": 3, "disagree": 0}, "mean_difference": 0.104, "mean_absolute_difference_as_percent_of_the_mean_size": 17.7, "mean_absolute_difference_in_changes_between_members_as_percent_of_their_mean_size": 22.2}, "LDA against r²SCAN+rVV10": {"on_each_member's_sign": {"agree": 3, "disagree": 0}, "on_each_pair's_order": {"agree": 3, "disagree": 0}, "mean_difference": 0.0773, "mean_absolute_difference_as_percent_of_the_mean_size": 13.1, "mean_absolute_difference_in_changes_between_members_as_percent_of_their_mean_size": 43.9}, "one-shot HSE06 against r²SCAN+rVV10": {"on_each_member's_sign": {"agree": 3, "disagree": 0}, "on_each_pair's_order": {"agree": 3, "disagree": 0}, "mean_difference": 0.115, "mean_absolute_difference_as_percent_of_the_mean_size": 19.5, "mean_absolute_difference_in_changes_between_members_as_percent_of_their_mean_size": 28.5}}}, {"quantity": "the segregation energy from the middle to the second layer, in eV for each atom of the first-named dopant", "methods_and_checks": ["Single points, in VASP unless another code is named, on r²SCAN+rVV10 structures that the learned potential PET-MAD searched, at 0 K with static nuclei. One-shot HSE06 is HSE06's energy and levels on r²SCAN+rVV10's orbitals, without self-consistency. Each member is in the lowest form that was found to keep its phase and its dopants' depth, and their sites in those needn't be alike. r²SCAN+rVV10's segregation energies, against 4 estimated from annealed surfaces (Y in ZrO2 and Al2O3, Ca in MgO and Mg in Al2O3): 143% off on average (our mark is 50%), and 3 are too large in size; 4 of 4 have the right sign. This missed our marks. Their trends across dopants, and the solution energies, are unchecked. A search with twice the effort, from another seed, found a lower form, by over 0.05 eV a cell, in 3 of 35 of the dopants' depths that keep their phase. The largest gain was 1.05 eV a cell, or 70% of their mean solution energy."], "members": [{"member": "HfO2", "note": "Its record lists doubts. With the dopants in the second layer, the O vacancy has ended at or partly at the top face, so the values there include its own segregation. With the dopants in the middle, the bonds of a face's layer change by 0.34 Å, though the film passes our mark, so the values that count from it include that rearrangement. Both faces are grooved, as each outer plane has only half of its cations, in ridges. The layers here are equal groups of cations in order of height, so the top one is the ridge and half of the plane under it, and the second has the rest of that plane and half of the next. The middle has that one's other half, so a dopant there can lie as near a face as one in the second layer. Depths count from halfway up the ridge.", "r²SCAN+rVV10": -0.357, "r²SCAN": -0.36, "PBEsol": -0.328, "LDA": -0.288, "one-shot HSE06": -0.38}, {"member": "ZrO2", "note": "Its record lists doubts. With the dopants in the second layer, the O vacancy has ended at or partly at the top face, so the values there include its own segregation. With the dopants in the middle, the bonds of a face's layer change by 0.35 Å, though the film passes our mark, so the values that count from it include that rearrangement. Both faces are grooved, as each outer plane has only half of its cations, in ridges. The layers here are equal groups of cations in order of height, so the top one is the ridge and half of the plane under it, and the second has the rest of that plane and half of the next. The middle has that one's other half, so a dopant there can lie as near a face as one in the second layer. Depths count from halfway up the ridge.", "r²SCAN+rVV10": -0.305, "r²SCAN": -0.309, "PBEsol": -0.283, "LDA": -0.248, "one-shot HSE06": -0.337}, {"member": "Hf0.5Zr0.5O2", "note": "Its record lists doubts. With the dopants in the second layer, the O vacancy has ended at or partly at the top face, so the values there include its own segregation. With the dopants in the middle, the bonds of a face's layer change by 0.35 Å, though the film passes our mark, so the values that count from it include that rearrangement. Both faces are grooved, as each outer plane has only half of its cations, in ridges. The layers here are equal groups of cations in order of height, so the top one is the ridge and half of the plane under it, and the second has the rest of that plane and half of the next. The middle has that one's other half, so a dopant there can lie as near a face as one in the second layer. Depths count from halfway up the ridge.", "r²SCAN+rVV10": -0.324, "r²SCAN": -0.328, "PBEsol": -0.306, "LDA": -0.266, "one-shot HSE06": -0.358}], "agreement": {"margin": 0.03, "all methods": {"on_each_member's_sign": {"agree": 3, "disagree": 0}, "on_each_pair's_order": {"agree": 1, "disagree": 0, "too_close_to_tell": 2}}, "r²SCAN against r²SCAN+rVV10": {"on_each_member's_sign": {"agree": 3, "disagree": 0}, "on_each_pair's_order": {"agree": 2, "disagree": 0, "too_close_to_tell": 1}, "mean_difference": -0.00367, "mean_absolute_difference_as_percent_of_the_mean_size": 1.1, "mean_absolute_difference_in_changes_between_members_as_percent_of_their_mean_size": 1.9}, "PBEsol against r²SCAN+rVV10": {"on_each_member's_sign": {"agree": 3, "disagree": 0}, "on_each_pair's_order": {"agree": 1, "disagree": 0, "too_close_to_tell": 2}, "mean_difference": 0.023, "mean_absolute_difference_as_percent_of_the_mean_size": 7.0, "mean_absolute_difference_in_changes_between_members_as_percent_of_their_mean_size": 21.2}, "LDA against r²SCAN+rVV10": {"on_each_member's_sign": {"agree": 3, "disagree": 0}, "on_each_pair's_order": {"agree": 1, "disagree": 0, "too_close_to_tell": 2}, "mean_difference": 0.0613, "mean_absolute_difference_as_percent_of_the_mean_size": 18.7, "mean_absolute_difference_in_changes_between_members_as_percent_of_their_mean_size": 23.1}, "one-shot HSE06 against r²SCAN+rVV10": {"on_each_member's_sign": {"agree": 3, "disagree": 0}, "on_each_pair's_order": {"agree": 1, "disagree": 0, "too_close_to_tell": 2}, "mean_difference": -0.0297, "mean_absolute_difference_as_percent_of_the_mean_size": 9.0, "mean_absolute_difference_in_changes_between_members_as_percent_of_their_mean_size": 21.2}}}, {"quantity": "the segregation energy from the second to the top layer, in eV for each atom of the first-named dopant", "methods_and_checks": ["Single points, in VASP unless another code is named, on r²SCAN+rVV10 structures that the learned potential PET-MAD searched, at 0 K with static nuclei. One-shot HSE06 is HSE06's energy and levels on r²SCAN+rVV10's orbitals, without self-consistency. Each member is in the lowest form that was found to keep its phase and its dopants' depth, and their sites in those needn't be alike. r²SCAN+rVV10's segregation energies, against 4 estimated from annealed surfaces (Y in ZrO2 and Al2O3, Ca in MgO and Mg in Al2O3): 143% off on average (our mark is 50%), and 3 are too large in size; 4 of 4 have the right sign. This missed our marks. Their trends across dopants, and the solution energies, are unchecked. A search with twice the effort, from another seed, found a lower form, by over 0.05 eV a cell, in 3 of 35 of the dopants' depths that keep their phase. The largest gain was 1.05 eV a cell, or 70% of their mean solution energy."], "members": [{"member": "HfO2", "note": "Its record lists doubts. With the dopants in the second layer, the O vacancy has ended at or partly at the top face, so the values there include its own segregation. With the dopants in the middle, the bonds of a face's layer change by 0.34 Å, though the film passes our mark, so the values that count from it include that rearrangement. Both faces are grooved, as each outer plane has only half of its cations, in ridges. The layers here are equal groups of cations in order of height, so the top one is the ridge and half of the plane under it, and the second has the rest of that plane and half of the next. The middle has that one's other half, so a dopant there can lie as near a face as one in the second layer. Depths count from halfway up the ridge.", "r²SCAN+rVV10": -0.349, "r²SCAN": -0.281, "PBEsol": -0.244, "LDA": -0.284, "one-shot HSE06": -0.176}, {"member": "ZrO2", "note": "Its record lists doubts. With the dopants in the second layer, the O vacancy has ended at or partly at the top face, so the values there include its own segregation. With the dopants in the middle, the bonds of a face's layer change by 0.35 Å, though the film passes our mark, so the values that count from it include that rearrangement. Both faces are grooved, as each outer plane has only half of its cations, in ridges. The layers here are equal groups of cations in order of height, so the top one is the ridge and half of the plane under it, and the second has the rest of that plane and half of the next. The middle has that one's other half, so a dopant there can lie as near a face as one in the second layer. Depths count from halfway up the ridge.", "r²SCAN+rVV10": -0.18, "r²SCAN": -0.121, "PBEsol": -0.115, "LDA": -0.199, "one-shot HSE06": -0.062}, {"member": "Hf0.5Zr0.5O2", "note": "Its record lists doubts. With the dopants in the second layer, the O vacancy has ended at or partly at the top face, so the values there include its own segregation. With the dopants in the middle, the bonds of a face's layer change by 0.35 Å, though the film passes our mark, so the values that count from it include that rearrangement. Both faces are grooved, as each outer plane has only half of its cations, in ridges. The layers here are equal groups of cations in order of height, so the top one is the ridge and half of the plane under it, and the second has the rest of that plane and half of the next. The middle has that one's other half, so a dopant there can lie as near a face as one in the second layer. Depths count from halfway up the ridge.", "r²SCAN+rVV10": -0.255, "r²SCAN": -0.187, "PBEsol": -0.182, "LDA": -0.255, "one-shot HSE06": -0.112}], "agreement": {"margin": 0.03, "all methods": {"on_each_member's_sign": {"agree": 3, "disagree": 0}, "on_each_pair's_order": {"agree": 2, "disagree": 0, "too_close_to_tell": 1}}, "r²SCAN against r²SCAN+rVV10": {"on_each_member's_sign": {"agree": 3, "disagree": 0}, "on_each_pair's_order": {"agree": 3, "disagree": 0}, "mean_difference": 0.065, "mean_absolute_difference_as_percent_of_the_mean_size": 24.9, "mean_absolute_difference_in_changes_between_members_as_percent_of_their_mean_size": 5.3}, "PBEsol against r²SCAN+rVV10": {"on_each_member's_sign": {"agree": 3, "disagree": 0}, "on_each_pair's_order": {"agree": 3, "disagree": 0}, "mean_difference": 0.081, "mean_absolute_difference_as_percent_of_the_mean_size": 31.0, "mean_absolute_difference_in_changes_between_members_as_percent_of_their_mean_size": 23.7}, "LDA against r²SCAN+rVV10": {"on_each_member's_sign": {"agree": 3, "disagree": 0}, "on_each_pair's_order": {"agree": 2, "disagree": 0, "too_close_to_tell": 1}, "mean_difference": 0.0153, "mean_absolute_difference_as_percent_of_the_mean_size": 10.7, "mean_absolute_difference_in_changes_between_members_as_percent_of_their_mean_size": 49.7}, "one-shot HSE06 against r²SCAN+rVV10": {"on_each_member's_sign": {"agree": 3, "disagree": 0}, "on_each_pair's_order": {"agree": 3, "disagree": 0}, "mean_difference": 0.145, "mean_absolute_difference_as_percent_of_the_mean_size": 55.4, "mean_absolute_difference_in_changes_between_members_as_percent_of_their_mean_size": 32.5}}}, {"quantity": "the solution energy in the middle, against the dopants' and the host's own compounds, in eV for each atom of the first-named dopant", "methods_and_checks": ["Single points, in VASP unless another code is named, on r²SCAN+rVV10 structures that the learned potential PET-MAD searched, at 0 K with static nuclei. One-shot HSE06 is HSE06's energy and levels on r²SCAN+rVV10's orbitals, without self-consistency. Each member is in the lowest form that was found to keep its phase and its dopants' depth, and their sites in those needn't be alike. r²SCAN+rVV10's segregation energies, against 4 estimated from annealed surfaces (Y in ZrO2 and Al2O3, Ca in MgO and Mg in Al2O3): 143% off on average (our mark is 50%), and 3 are too large in size; 4 of 4 have the right sign. This missed our marks. Their trends across dopants, and the solution energies, are unchecked. A search with twice the effort, from another seed, found a lower form, by over 0.05 eV a cell, in 3 of 35 of the dopants' depths that keep their phase. The largest gain was 1.05 eV a cell, or 70% of their mean solution energy."], "members": [{"member": "HfO2", "note": "Its record lists doubts. With the dopants in the second layer, the O vacancy has ended at or partly at the top face, so the values there include its own segregation. With the dopants in the middle, the bonds of a face's layer change by 0.34 Å, though the film passes our mark, so the values that count from it include that rearrangement. Both faces are grooved, as each outer plane has only half of its cations, in ridges. The layers here are equal groups of cations in order of height, so the top one is the ridge and half of the plane under it, and the second has the rest of that plane and half of the next. The middle has that one's other half, so a dopant there can lie as near a face as one in the second layer. Depths count from halfway up the ridge.", "r²SCAN+rVV10": 0.399, "r²SCAN": 0.384, "PBEsol": 0.313, "LDA": 0.23, "one-shot HSE06": 0.319}, {"member": "ZrO2", "note": "Its record lists doubts. With the dopants in the second layer, the O vacancy has ended at or partly at the top face, so the values there include its own segregation. With the dopants in the middle, the bonds of a face's layer change by 0.35 Å, though the film passes our mark, so the values that count from it include that rearrangement. Both faces are grooved, as each outer plane has only half of its cations, in ridges. The layers here are equal groups of cations in order of height, so the top one is the ridge and half of the plane under it, and the second has the rest of that plane and half of the next. The middle has that one's other half, so a dopant there can lie as near a face as one in the second layer. Depths count from halfway up the ridge.", "r²SCAN+rVV10": 0.311, "r²SCAN": 0.299, "PBEsol": 0.227, "LDA": 0.168, "one-shot HSE06": 0.234}, {"member": "Hf0.5Zr0.5O2", "note": "Its record lists doubts. With the dopants in the second layer, the O vacancy has ended at or partly at the top face, so the values there include its own segregation. With the dopants in the middle, the bonds of a face's layer change by 0.35 Å, though the film passes our mark, so the values that count from it include that rearrangement. Both faces are grooved, as each outer plane has only half of its cations, in ridges. The layers here are equal groups of cations in order of height, so the top one is the ridge and half of the plane under it, and the second has the rest of that plane and half of the next. The middle has that one's other half, so a dopant there can lie as near a face as one in the second layer. Depths count from halfway up the ridge.", "r²SCAN+rVV10": 0.307, "r²SCAN": 0.296, "PBEsol": 0.233, "LDA": 0.154, "one-shot HSE06": 0.239}], "agreement": {"margin": 0.03, "all methods": {"on_each_member's_sign": {"agree": 3, "disagree": 0}, "on_each_pair's_order": {"agree": 2, "disagree": 0, "too_close_to_tell": 1}}, "r²SCAN against r²SCAN+rVV10": {"on_each_member's_sign": {"agree": 3, "disagree": 0}, "on_each_pair's_order": {"agree": 2, "disagree": 0, "too_close_to_tell": 1}, "mean_difference": -0.0127, "mean_absolute_difference_as_percent_of_the_mean_size": 3.7, "mean_absolute_difference_in_changes_between_members_as_percent_of_their_mean_size": 4.3}, "PBEsol against r²SCAN+rVV10": {"on_each_member's_sign": {"agree": 3, "disagree": 0}, "on_each_pair's_order": {"agree": 2, "disagree": 0, "too_close_to_tell": 1}, "mean_difference": -0.0813, "mean_absolute_difference_as_percent_of_the_mean_size": 24.0, "mean_absolute_difference_in_changes_between_members_as_percent_of_their_mean_size": 13.0}, "LDA against r²SCAN+rVV10": {"on_each_member's_sign": {"agree": 3, "disagree": 0}, "on_each_pair's_order": {"agree": 2, "disagree": 0, "too_close_to_tell": 1}, "mean_difference": -0.155, "mean_absolute_difference_as_percent_of_the_mean_size": 45.7, "mean_absolute_difference_in_changes_between_members_as_percent_of_their_mean_size": 28.3}, "one-shot HSE06 against r²SCAN+rVV10": {"on_each_member's_sign": {"agree": 3, "disagree": 0}, "on_each_pair's_order": {"agree": 2, "disagree": 0, "too_close_to_tell": 1}, "mean_difference": -0.075, "mean_absolute_difference_as_percent_of_the_mean_size": 22.1, "mean_absolute_difference_in_changes_between_members_as_percent_of_their_mean_size": 13.0}}}, {"quantity": "the solution energy in the top layer, against the dopants' and the host's own compounds, in eV for each atom of the first-named dopant", "methods_and_checks": ["Single points, in VASP unless another code is named, on r²SCAN+rVV10 structures that the learned potential PET-MAD searched, at 0 K with static nuclei. One-shot HSE06 is HSE06's energy and levels on r²SCAN+rVV10's orbitals, without self-consistency. Each member is in the lowest form that was found to keep its phase and its dopants' depth, and their sites in those needn't be alike. r²SCAN+rVV10's segregation energies, against 4 estimated from annealed surfaces (Y in ZrO2 and Al2O3, Ca in MgO and Mg in Al2O3): 143% off on average (our mark is 50%), and 3 are too large in size; 4 of 4 have the right sign. This missed our marks. Their trends across dopants, and the solution energies, are unchecked. A search with twice the effort, from another seed, found a lower form, by over 0.05 eV a cell, in 3 of 35 of the dopants' depths that keep their phase. The largest gain was 1.05 eV a cell, or 70% of their mean solution energy."], "members": [{"member": "HfO2", "note": "Its record lists doubts. With the dopants in the second layer, the O vacancy has ended at or partly at the top face, so the values there include its own segregation. With the dopants in the middle, the bonds of a face's layer change by 0.34 Å, though the film passes our mark, so the values that count from it include that rearrangement. Both faces are grooved, as each outer plane has only half of its cations, in ridges. The layers here are equal groups of cations in order of height, so the top one is the ridge and half of the plane under it, and the second has the rest of that plane and half of the next. The middle has that one's other half, so a dopant there can lie as near a face as one in the second layer. Depths count from halfway up the ridge.", "r²SCAN+rVV10": -0.307, "r²SCAN": -0.257, "PBEsol": -0.258, "LDA": -0.341, "one-shot HSE06": -0.238}, {"member": "ZrO2", "note": "Its record lists doubts. With the dopants in the second layer, the O vacancy has ended at or partly at the top face, so the values there include its own segregation. With the dopants in the middle, the bonds of a face's layer change by 0.35 Å, though the film passes our mark, so the values that count from it include that rearrangement. Both faces are grooved, as each outer plane has only half of its cations, in ridges. The layers here are equal groups of cations in order of height, so the top one is the ridge and half of the plane under it, and the second has the rest of that plane and half of the next. The middle has that one's other half, so a dopant there can lie as near a face as one in the second layer. Depths count from halfway up the ridge.", "r²SCAN+rVV10": -0.174, "r²SCAN": -0.131, "PBEsol": -0.171, "LDA": -0.279, "one-shot HSE06": -0.165}, {"member": "Hf0.5Zr0.5O2", "note": "Its record lists doubts. With the dopants in the second layer, the O vacancy has ended at or partly at the top face, so the values there include its own segregation. With the dopants in the middle, the bonds of a face's layer change by 0.35 Å, though the film passes our mark, so the values that count from it include that rearrangement. Both faces are grooved, as each outer plane has only half of its cations, in ridges. The layers here are equal groups of cations in order of height, so the top one is the ridge and half of the plane under it, and the second has the rest of that plane and half of the next. The middle has that one's other half, so a dopant there can lie as near a face as one in the second layer. Depths count from halfway up the ridge.", "r²SCAN+rVV10": -0.273, "r²SCAN": -0.218, "PBEsol": -0.255, "LDA": -0.367, "one-shot HSE06": -0.231}], "agreement": {"margin": 0.03, "all methods": {"on_each_member's_sign": {"agree": 3, "disagree": 0}, "on_each_pair's_order": {"agree": 2, "disagree": 0, "too_close_to_tell": 1}}, "r²SCAN against r²SCAN+rVV10": {"on_each_member's_sign": {"agree": 3, "disagree": 0}, "on_each_pair's_order": {"agree": 3, "disagree": 0}, "mean_difference": 0.0493, "mean_absolute_difference_as_percent_of_the_mean_size": 19.6, "mean_absolute_difference_in_changes_between_members_as_percent_of_their_mean_size": 9.0}, "PBEsol against r²SCAN+rVV10": {"on_each_member's_sign": {"agree": 3, "disagree": 0}, "on_each_pair's_order": {"agree": 2, "disagree": 0, "too_close_to_tell": 1}, "mean_difference": 0.0233, "mean_absolute_difference_as_percent_of_the_mean_size": 9.3, "mean_absolute_difference_in_changes_between_members_as_percent_of_their_mean_size": 34.6}, "LDA against r²SCAN+rVV10": {"on_each_member's_sign": {"agree": 3, "disagree": 0}, "on_each_pair's_order": {"agree": 2, "disagree": 0, "too_close_to_tell": 1}, "mean_difference": -0.0777, "mean_absolute_difference_as_percent_of_the_mean_size": 30.9, "mean_absolute_difference_in_changes_between_members_as_percent_of_their_mean_size": 53.4}, "one-shot HSE06 against r²SCAN+rVV10": {"on_each_member's_sign": {"agree": 3, "disagree": 0}, "on_each_pair's_order": {"agree": 2, "disagree": 0, "too_close_to_tell": 1}, "mean_difference": 0.04, "mean_absolute_difference_as_percent_of_the_mean_size": 15.9, "mean_absolute_difference_in_changes_between_members_as_percent_of_their_mean_size": 45.1}}}, {"quantity": "the change in the top's vacuum level over the bottom's, with the dopants in the top layer, in eV", "methods_and_checks": ["Single points, in VASP unless another code is named, on r²SCAN+rVV10 structures that the learned potential PET-MAD searched, at 0 K with static nuclei. One-shot HSE06 is HSE06's energy and levels on r²SCAN+rVV10's orbitals, without self-consistency. Each member is in the lowest form that was found to keep its phase and its dopants' depth, and their sites in those needn't be alike. It hasn't been checked against measurements. A search with twice the effort, from another seed, found a lower form, by over 0.05 eV a cell, in 3 of 35 of the dopants' depths that keep their phase. The largest gain was 1.05 eV a cell, or 70% of their mean solution energy. A doped film often has several nearly tied forms, and which is lowest can change the vacuum's step by 1 eV, or as much as its whole size."], "members": [{"member": "HfO2", "note": "Its record lists doubts. With the dopants in the second layer, the O vacancy has ended at or partly at the top face, so the values there include its own segregation. With the dopants in the middle, the bonds of a face's layer change by 0.34 Å, though the film passes our mark, so the values that count from it include that rearrangement. Both faces are grooved, as each outer plane has only half of its cations, in ridges. The layers here are equal groups of cations in order of height, so the top one is the ridge and half of the plane under it, and the second has the rest of that plane and half of the next. The middle has that one's other half, so a dopant there can lie as near a face as one in the second layer. Depths count from halfway up the ridge.", "r²SCAN+rVV10": -1.34, "r²SCAN": -1.35, "PBEsol": -1.26, "LDA": -1.27}, {"member": "ZrO2", "note": "Its record lists doubts. With the dopants in the second layer, the O vacancy has ended at or partly at the top face, so the values there include its own segregation. With the dopants in the middle, the bonds of a face's layer change by 0.35 Å, though the film passes our mark, so the values that count from it include that rearrangement. Both faces are grooved, as each outer plane has only half of its cations, in ridges. The layers here are equal groups of cations in order of height, so the top one is the ridge and half of the plane under it, and the second has the rest of that plane and half of the next. The middle has that one's other half, so a dopant there can lie as near a face as one in the second layer. Depths count from halfway up the ridge.", "r²SCAN+rVV10": -1.6, "r²SCAN": -1.61, "PBEsol": -1.5, "LDA": -1.5}, {"member": "Hf0.5Zr0.5O2", "note": "Its record lists doubts. With the dopants in the second layer, the O vacancy has ended at or partly at the top face, so the values there include its own segregation. With the dopants in the middle, the bonds of a face's layer change by 0.35 Å, though the film passes our mark, so the values that count from it include that rearrangement. Both faces are grooved, as each outer plane has only half of its cations, in ridges. The layers here are equal groups of cations in order of height, so the top one is the ridge and half of the plane under it, and the second has the rest of that plane and half of the next. The middle has that one's other half, so a dopant there can lie as near a face as one in the second layer. Depths count from halfway up the ridge.", "r²SCAN+rVV10": -1.72, "r²SCAN": -1.72, "PBEsol": -1.61, "LDA": -1.61}], "agreement": {"margin": 0.05, "all methods": {"on_each_member's_sign": {"agree": 3, "disagree": 0}, "on_each_pair's_order": {"agree": 3, "disagree": 0}}, "r²SCAN against r²SCAN+rVV10": {"on_each_member's_sign": {"agree": 3, "disagree": 0}, "on_each_pair's_order": {"agree": 3, "disagree": 0}, "mean_difference": -0.00667, "mean_absolute_difference_as_percent_of_the_mean_size": 0.4, "mean_absolute_difference_in_changes_between_members_as_percent_of_their_mean_size": 2.6}, "PBEsol against r²SCAN+rVV10": {"on_each_member's_sign": {"agree": 3, "disagree": 0}, "on_each_pair's_order": {"agree": 3, "disagree": 0}, "mean_difference": 0.0967, "mean_absolute_difference_as_percent_of_the_mean_size": 6.2, "mean_absolute_difference_in_changes_between_members_as_percent_of_their_mean_size": 7.9}, "LDA against r²SCAN+rVV10": {"on_each_member's_sign": {"agree": 3, "disagree": 0}, "on_each_pair's_order": {"agree": 3, "disagree": 0}, "mean_difference": 0.0933, "mean_absolute_difference_as_percent_of_the_mean_size": 6.0, "mean_absolute_difference_in_changes_between_members_as_percent_of_their_mean_size": 10.5}}}]}